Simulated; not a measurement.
{"series": "Knocking Hf, kicked with one shared ligand, off bare amorphous HfO₂, along the normal, after a modification (O replaced by 2 Cl)", "what_changes": "the coverage, and with it the site", "about": "These values are gathered from the members' own records, and the series may have further members that aren't given here. A pair of members is compared in the methods that have both. The methods disagree on it if two put it in opposite orders, each by more than any stated margin, and it's otherwise too close to tell if one is within that margin. Signs are counted likewise. A percentage is null where the mean size is within the margin. Agreement between methods doesn't show that they're right.", "quantities": [{"quantity": "the least kick that takes it off, in eV", "methods_and_checks": ["Molecular dynamics in r²SCAN in VASP, on few k-points, with each threshold found to within 3%. Where surfaces are compared, each has one site, chosen for its few bonds to the host, and beside a foreign atom if any is. It needn't be the easiest site. A group's atoms all get the same velocity, and the threshold for a recoil of just one of them could be quite different. A sample was searched again in other functionals. Three thresholds in r²SCAN were checked against electron-beam damage. A threshold's largest part is the energy to free an atom, which was checked by 24 elements' cohesive energies, without zero-point or spin–orbit terms. In r²SCAN those are a mean of 0.36 eV (6%) off, and the differences between elements 0.51 eV (25%), of which 94% have the right sign. The three thresholds meet the marks that were set beforehand, and those differences miss theirs, of 20%. Neither check has a surface of this sort, so it's unchecked."], "members": [{"member": "1 in the cell, or 0.8 per nm²: HfCl from atom 81, with 6 bonds to Hf and O", "note": "HfClO₂ leaves. Its own record lists doubts.", "r²SCAN": 20.3}, {"member": "3 in the cell, or 2.5 per nm²: HfCl from atom 81, with 7 bonds to Cl, Hf and O", "note": "HfCl₄ leaves. Its own record lists doubts.", "r²SCAN": 18.8}]}, {"quantity": "the frozen removal energy, in eV", "methods_and_checks": ["In VASP, on few k-points. The energy to take the kicked atoms far away with every atom frozen, theirs and the slab's, as single points on the r²SCAN structure. The slab and the free atoms are each neutral, and each the lowest that a few starting spins led to. The other methods start from r²SCAN's electronic states, and only rVV10 has long-range dispersion. Nothing relaxes, so it's more than a desorption energy. It can't be measured."], "members": [{"member": "1 in the cell, or 0.8 per nm²: HfCl from atom 81, with 6 bonds to Hf and O", "note": "Its own record lists doubts.", "r²SCAN": 20.54, "r²SCAN+rVV10": 20.94, "PBEsol": 20.64, "RPBE": 18.21, "HSE06": 20.31}, {"member": "3 in the cell, or 2.5 per nm²: HfCl from atom 81, with 7 bonds to Cl, Hf and O", "note": "Its own record lists doubts.", "r²SCAN": 19.34, "r²SCAN+rVV10": 19.8, "PBEsol": 19.26, "RPBE": 16.76, "HSE06": 19.36}], "agreement": {"margin": 0.1, "all methods": {"on_each_member's_sign": {"agree": 2, "disagree": 0}, "on_each_pair's_order": {"agree": 1, "disagree": 0}}, "r²SCAN+rVV10 against r²SCAN": {"on_each_member's_sign": {"agree": 2, "disagree": 0}, "on_each_pair's_order": {"agree": 1, "disagree": 0}, "mean_difference": 0.43, "mean_absolute_difference_as_percent_of_the_mean_size": 2.2, "mean_absolute_difference_in_changes_between_members_as_percent_of_their_mean_size": 5.0}, "PBEsol against r²SCAN": {"on_each_member's_sign": {"agree": 2, "disagree": 0}, "on_each_pair's_order": {"agree": 1, "disagree": 0}, "mean_difference": 0.01, "mean_absolute_difference_as_percent_of_the_mean_size": 0.5, "mean_absolute_difference_in_changes_between_members_as_percent_of_their_mean_size": 15.0}, "RPBE against r²SCAN": {"on_each_member's_sign": {"agree": 2, "disagree": 0}, "on_each_pair's_order": {"agree": 1, "disagree": 0}, "mean_difference": -2.45, "mean_absolute_difference_as_percent_of_the_mean_size": 12.3, "mean_absolute_difference_in_changes_between_members_as_percent_of_their_mean_size": 20.8}, "HSE06 against r²SCAN": {"on_each_member's_sign": {"agree": 2, "disagree": 0}, "on_each_pair's_order": {"agree": 1, "disagree": 0}, "mean_difference": -0.105, "mean_absolute_difference_as_percent_of_the_mean_size": 0.6, "mean_absolute_difference_in_changes_between_members_as_percent_of_their_mean_size": 20.8}}}]}